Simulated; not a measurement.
{"formula": "Ba2Zn4AlGe3", "space_group": "P-4m2", "property": "Bader charges", "method": {"name": "r²SCAN, with Bader's analysis of the density", "program": "our DFT code", "known_error": "In our tests on over 100 crystals, our DFT code's and VASP's mean charges of an element differed by 0.01 e in the median, and by about 0.3 e at most, in perchlorates, where our DFT code's match a calculation with all the electrons."}, "notes": ["Sites are numbered by element in the order of the structure's list, and are given only where an element's atoms differ by 0.05 e or more.", "A Bader charge is not an oxidation state: in a salt it's usually smaller, and in an alloy it also counts how the atoms share the space.", "Our own script averages the atoms' charges, and gives any maximum of the density on a bond between two like atoms of a non-metal or metalloid to those atoms.", "Electrons between the atoms, as in an electride, count as an atom's unless the density has a maximum there."], "structure": {"cell": {"a": 4.447, "c": 10.932}, "sites": [["Ba", "2g", 0, 0.5, 0.242], ["Zn", "1a", 0, 0, 0], ["Zn", "1b", 0.5, 0.5, 0], ["Zn", "2g", 0, 0.5, 0.6338], ["Al", "1c", 0.5, 0.5, 0.5], ["Ge", "1d", 0, 0, 0.5], ["Ge", "2g", 0, 0.5, 0.8715]], "relaxed_in": "r²SCAN", "starting_structure": "a calculated one from the Alexandria database"}, "values": {"mean_charges_e": {"Ba": 1.21, "Zn": -0.1, "Al": 0.43, "Ge": -0.81}, "charges_of_unlike_sites_e": {"Zn1": 0.15, "Zn2": 0.14, "Zn3": -0.35, "Ge1": -0.66, "Ge2": -0.89}, "mean_basin_volumes_Å3": {"Ba": 25.5, "Zn": 18.1, "Al": 18.3, "Ge": 24.9}}, "ground_state": {"method": "r²SCAN", "program": "our DFT code", "energy_above_hull_meV_per_atom": 31, "magnetic_order": "none"}, "run_times": {"this_property": ["Our DFT code, r²SCAN single point with Bader charges (10 atoms, 384 k-points): 42 s on 4 vCPUs (AMD EPYC)."]}}